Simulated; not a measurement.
{"formula": "Tl3Mn2HfTe6", "space_group": "C2/m", "property": "orbital make-up of the electronic states", "method": {"name": "r²SCAN+rVV10, with Löwdin's projections of the states", "program": "our DFT code", "known_error": "In our tests on 61 crystals, our DFT code and VASP agreed within 0.05 eV on a centre and 1 point on a share nine times in ten, but another choice of orbitals often changes a share by 10 to 60% of itself, and typically moves a centre by 0.1 eV, or by 0.3 for an early metal's d and 0.7 for a metal's p."}, "notes": ["Our DFT code projects the states on free atoms' orbitals, made orthogonal by Löwdin's method, and our own script averages over energy, so counts and shares are approximate.", "A shell's centre is the mean energy of the middle 80% of its filled states, over all its element's atoms, and its marks are the means around their 10% and 90% points. Its count includes its share of the bonds, so a formally empty shell has one too.", "Energies are from the Fermi level, and states are counted down to −12 eV, or −17 for Tl 6s, Tl 6p, Hf 5d, Te 5s and Te 5p. A shell may have gaps between its marks, so its centre is a mean and needn't be a level. Weight in a distant band can pull a mark far out, and the centre too.", "Densities of states are of both spins, and are converged to about 5%, except beside narrow peaks and in dips. Those at the Fermi level are averaged over about 0.1 eV, so beside a steep edge they take in its tail.", "The rest of the states lies in shells that aren't named, such as most elements' outer s, or in no orbital, as between the atoms. Most metals' empty p shells aren't projected on, so their neighbours' counts and shares take in part of that weight.", "These states are calculated without spin–orbit coupling, which would split Hf 5d, Te 5p and Tl 6p.", "The remaining notes are on the crystal's structure and ground state.", "r²SCAN+rVV10 can give a metal moments that are too large, or that the real one lacks, and can choose the wrong order."], "values": {"filled_shells": {"Tl 6s": {"electrons_per_atom": 1.9, "centre_eV": -5.17, "lower_mark_eV": -6.8, "upper_mark_eV": -1.4}, "Tl 6p": {"electrons_per_atom": 1.1, "centre_eV": null, "lower_mark_eV": null, "upper_mark_eV": -1.0}, "Mn 3d": {"electrons_per_atom": 5.4, "centre_eV": -3.44, "lower_mark_eV": -4.2, "upper_mark_eV": -1.7}, "Hf 5d": {"electrons_per_atom": 2.7, "centre_eV": null, "lower_mark_eV": null, "upper_mark_eV": -1.0}, "Te 5s": {"electrons_per_atom": 1.8, "centre_eV": -11.13, "lower_mark_eV": -12.0, "upper_mark_eV": -8.4}, "Te 5p": {"electrons_per_atom": 4.6, "centre_eV": -2.61, "lower_mark_eV": -5.0, "upper_mark_eV": -0.8}}, "states_at_the_fermi_level_per_eV_per_atom": 0.3, "mean_states_per_eV_per_atom_in_ranges_from_the_fermi_level": {"−1.5 to 0 eV": 0.5, "−0.3 to 0 eV": 0.38, "0 to 0.3 eV": 0.21, "0 to 1.5 eV": 0.24}, "shares_at_the_fermi_level_percent": {"Te 5p": 67, "Mn 3d": 11, "Tl 6s": 8, "Tl 6p": 6, "Hf 5d": 5, "Te 5s": 1, "the rest": 2}, "states_at_the_fermi_level_per_eV_per_atom_of_its_element": {"Tl 6s": 0.099, "Tl 6p": 0.067, "Mn 3d": 0.19, "Hf 5d": 0.19, "Te 5s": 0.006, "Te 5p": 0.4}}, "structure": {"cell": {"a": 7.264, "b": 12.576, "c": 8.179, "beta": 107.18}, "sites": [["Tl", "2a", 0, 0, 0], ["Tl", "4g", 0, 0.3373, 0], ["Mn", "4h", 0, 0.1677, 0.5], ["Hf", "2d", 0, 0.5, 0.5], ["Te", "4i", 0.2331, 0, 0.7018], ["Te", "8j", 0.2344, 0.3332, 0.7031]], "relaxed_in": "r²SCAN+rVV10", "starting_structure": "a calculated one from the Alexandria database"}, "ground_state": {"method": "r²SCAN+rVV10", "program": "our DFT code", "energy_above_hull_meV_per_atom": 14, "magnetic_order": "ferromagnetic"}, "notes_on_the_results": {"notes": ["Part of Tl 6p lies far down, among the s bands, which pull its lower mark down to −11.4 eV, and can pull its centre too, which comes out at −4.68 eV, so neither is given as a value.", "Part of Hf 5d lies far down, among the s bands, which pull its lower mark down to −8.9 eV, and can pull its centre too, which comes out at −3.06 eV, so neither is given as a value.", "Within 1.5 eV of the Fermi level the density of states, per eV and atom and averaged over about 0.1 eV, is highest (0.74) at the upper end of that range. Within 1.5 eV of the Fermi level it is lowest (0.016) at +0.70 eV."]}, "run_times": {"this_property": ["Our DFT code, r²SCAN+rVV10 single point with density of states (12 atoms, 180 k-points, 1,089-point k-mesh for the density of states, spin-polarised): 4.3 min on 16 vCPUs (Intel Xeon)."]}}